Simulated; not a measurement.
{"conductor": "Al (fcc)", "space_group": "Fm-3m (225)", "shape": "a free-standing (111) film", "atoms_in_the_bare_cut's_repeat": "Al5", "nominal_thickness_nm_at_r²SCAN's_lattice": 1.15, "series": ["The (111) films of Al (fcc)", "Conductors' bare films of about 1.15 nm in thickness"], "about": "The ballistic conductance counts the channels that are open along the current, with the atoms at rest. It's the most that this perfect periodic structure could pass, with ideal contacts, and isn't a resistivity: a real line conducts far less once it's longer than a mean free path, and roughness can scatter its surface's states most.", "method": "Plane-wave PAW DFT in VASP, in r²SCAN, PBEsol and RPBE, at 450 eV, with the datasets Al, about 15 Å of vacuum and no dipole correction. The structure is r²SCAN's, and in PBEsol and RPBE it's scaled evenly to that method's own bulk volume, without being relaxed again. The self-consistent run, which gives the work function, has a Gaussian smearing of 0.06 eV, and k-points that span 96 Å or more. In its fixed potential we took the bands and their slopes at 942 k-points in r²SCAN, on a mesh that is 3 times as fine near the Fermi level. Our own script then continued each level linearly across its cell of that mesh, found the chemical potential at 300 K, and averaged the number of open channels over the electrons' energies. The bulk's values are calculated likewise, along the same direction. The nominal thickness is that of a layer that holds the conductor's atoms at the bulk's mean volume for an atom. The excess energy is at 0 K, over as much of the bulk crystal as its atoms make. 1 fΩ m² is 10⁻¹⁵ Ω m², and one quantum is 77.5 µS.", "structure_found_by": "It's a flat cut through the crystal. It keeps r²SCAN's bulk lattice along its plane, in the shortest repeat. PBEsol relaxed all its atoms, both as cut and from a shaken start with no symmetry. The shaken one ended no lower, to within 4 meV, so r²SCAN then relaxed the other. Longer repeats and other packings weren't searched, so it needn't be the lowest form, and a real film might reconstruct or break up. r²SCAN's relaxation has 0.1 eV of smearing, and k-points that span 40 Å or more. With those it also tried a start with parallel moments and one with mixed signs. No moment of 0.1 μB stayed that lowers the cell by 3 meV, so the final runs start with no spin.", "tests": "Our sums gave free electrons' exact conductance within 1% in one, two and three dimensions, but they can miscount at a node or a small gap, usually upwards, unless the mesh there is very fine. Several metals' bulk conductances are within about 1% of those that a second code, our DFT code, gave by another method, and CoSi's and CuAl2's within 3%. A finer mesh moved most tested bulks' by at most about 1%. In seven films, of Cu, Ru, Mo, NiAl, MoP, CoSi and NbAs, a cutoff of 600 eV, 5 Å more vacuum, denser k-points or a finer mesh for the bands moved r²SCAN's conductance by at most 1.1%, its excess energy by 0.4% and its work function by 0.03 eV (0.7%). ", "lab_check": "The conductance hasn't been checked against measurements. The work functions missed our check, on 24 clean faces of ten elements, in films of 1.5 nm or more, against Derry, Kern and Worth's recommended values (as arXiv:1902.07811 quotes them). On average r²SCAN's were 0.28 eV (5.9%) off, PBEsol's 0.20 eV (4.2%) and RPBE's 0.41 eV (8.7%), mostly too low, where our mark was 5%. Their changes between faces were 38 to 43% off, against a mark of 35%, though about 89% had the right sign.", "results": {"r²SCAN": {"ballistic_conductance_along": {"[10-1]": {"in_quanta_of_2e2_over_h_per_nm_of_width": 21.4, "per_area_of_the_cross_section_per_fOhm_m2": 1.44, "the_bulk's_per_fOhm_m2": 1.37, "over_the_bulk's": 1.05, "quanta_with_the_chemical_potential_shifted_by_eV": {"-0.2": 20.0, "-0.1": 21.0, "+0.1": 21.4, "+0.2": 21.3}, "conductivity_over_the_bulk's_if_all_states_had_one_lifetime": 0.905}, "[1-21]": {"in_quanta_of_2e2_over_h_per_nm_of_width": 22.2, "per_area_of_the_cross_section_per_fOhm_m2": 1.49, "the_bulk's_per_fOhm_m2": 1.42, "over_the_bulk's": 1.05, "quanta_with_the_chemical_potential_shifted_by_eV": {"-0.2": 20.8, "-0.1": 21.9, "+0.1": 22.3, "+0.2": 22.1}, "conductivity_over_the_bulk's_if_all_states_had_one_lifetime": 0.905}}, "density_of_states_at_the_chemical_potential_per_eV_and_atom_of_the_conductor": 0.408, "the_bulk's_density_of_states": 0.375, "work_function_eV": 4.14, "excess_energy_eV_per_atom": 0.164, "excess_energy_per_nominal_surface_J_m2": 0.95}, "PBEsol": {"lengths_scaled_by": 1.0072, "ballistic_conductance_along": {"[10-1]": {"in_quanta_of_2e2_over_h_per_nm_of_width": 20.6, "per_area_of_the_cross_section_per_fOhm_m2": 1.37, "the_bulk's_per_fOhm_m2": 1.46, "over_the_bulk's": 0.943, "quanta_with_the_chemical_potential_shifted_by_eV": {"-0.2": 19.1, "-0.1": 20.1, "+0.1": 20.8, "+0.2": 20.6}, "conductivity_over_the_bulk's_if_all_states_had_one_lifetime": 0.801}, "[1-21]": {"in_quanta_of_2e2_over_h_per_nm_of_width": 21.3, "per_area_of_the_cross_section_per_fOhm_m2": 1.42, "the_bulk's_per_fOhm_m2": 1.5, "over_the_bulk's": 0.948, "quanta_with_the_chemical_potential_shifted_by_eV": {"-0.2": 19.7, "-0.1": 20.8, "+0.1": 21.6, "+0.2": 21.4}, "conductivity_over_the_bulk's_if_all_states_had_one_lifetime": 0.801}}, "density_of_states_at_the_chemical_potential_per_eV_and_atom_of_the_conductor": 0.432, "the_bulk's_density_of_states": 0.405, "work_function_eV": 4.15, "excess_energy_eV_per_atom": 0.171, "excess_energy_per_nominal_surface_J_m2": 0.98}, "RPBE": {"lengths_scaled_by": 1.0187, "ballistic_conductance_along": {"[10-1]": {"in_quanta_of_2e2_over_h_per_nm_of_width": 20.2, "per_area_of_the_cross_section_per_fOhm_m2": 1.34, "the_bulk's_per_fOhm_m2": 1.44, "over_the_bulk's": 0.927, "quanta_with_the_chemical_potential_shifted_by_eV": {"-0.2": 19.2, "-0.1": 19.8, "+0.1": 20.4, "+0.2": 20.1}, "conductivity_over_the_bulk's_if_all_states_had_one_lifetime": 0.782}, "[1-21]": {"in_quanta_of_2e2_over_h_per_nm_of_width": 20.9, "per_area_of_the_cross_section_per_fOhm_m2": 1.38, "the_bulk's_per_fOhm_m2": 1.48, "over_the_bulk's": 0.931, "quanta_with_the_chemical_potential_shifted_by_eV": {"-0.2": 19.7, "-0.1": 20.4, "+0.1": 21.1, "+0.2": 20.9}, "conductivity_over_the_bulk's_if_all_states_had_one_lifetime": 0.782}}, "density_of_states_at_the_chemical_potential_per_eV_and_atom_of_the_conductor": 0.44, "the_bulk's_density_of_states": 0.411, "work_function_eV": 4.03, "excess_energy_eV_per_atom": 0.136, "excess_energy_per_nominal_surface_J_m2": 0.76}}, "agreement_on_the_conductance_per_area": {"[10-1]": {"range_across_methods_as_percent_of_their_mean": 7, "it_is": "above the bulk's in some methods, and below it in others"}, "[1-21]": {"range_across_methods_as_percent_of_their_mean": 8, "it_is": "above the bulk's in some methods, and below it in others"}}, "inside_the_film": {"about": "In r²SCAN. The shares of the conductance along [10-1] weigh each state by its projections on the atoms' spheres, which favour d orbitals.", "layers": 5, "spacings_of_the_top_layers_in_the_bulk_and_here_A": [[2.303, 2.341], [2.303, 2.321], [2.303, 2.321]], "percent_of_the_conductance_by_layer_from_the_top": [["Al", 21.3], ["Al", 19.3], ["Al", 18.8], ["Al", 19.3], ["Al", 21.3]]}, "structure_in_r²SCAN": {"repeat_A": [[2.8202, 0.0, 0.0], [1.4101, 2.4424, 0.0]], "currents'_directions": {"[10-1]": [1.0, 0.0, 0.0], "[1-21]": [0.0, -1.0, 0.0]}, "atoms_A": [["Al", 1.41, 0.814, 7.438], ["Al", 0.0, 0.0, 9.779], ["Al", 2.82, 1.628, 12.1], ["Al", 1.41, 0.814, 14.421], ["Al", 0.0, 0.0, 16.762]]}, "run_times": ["r²SCAN relaxation of a bulk crystal, in VASP, 2 runs (1 atoms): 12 to 28 s each on 16 vCPUs (AMD EPYC).", "r²SCAN bands of a bulk crystal, in VASP (1 atoms): 173 s on 16 vCPUs (AMD EPYC).", "PBEsol relaxation of a bulk crystal, in VASP, 2 runs (1 atoms): 6 to 7 s each on 16 vCPUs (AMD EPYC).", "PBEsol bands of a bulk crystal, in VASP (1 atoms): 65 s on 16 vCPUs (AMD EPYC).", "RPBE relaxation of a bulk crystal, in VASP, 2 runs (1 atoms): 6 to 8 s each on 16 vCPUs (AMD EPYC).", "RPBE bands of a bulk crystal, in VASP (1 atoms): 56 s on 16 vCPUs (AMD EPYC).", "PBEsol relaxation of a film, in VASP, 2 runs (5 atoms): 17 to 88 s each on 16 vCPUs (AMD EPYC, Intel Xeon).", "r²SCAN relaxation of a film, in VASP (5 atoms): 80 s on 16 vCPUs (AMD EPYC).", "r²SCAN single point of a film, in VASP, 2 runs (5 atoms): 100 to 153 s each on 16 vCPUs (AMD EPYC).", "r²SCAN bands of a film, in VASP (5 atoms): 633 s on 16 vCPUs (AMD EPYC).", "r²SCAN single point of a bulk crystal, in VASP (1 atoms): 369 s on 16 vCPUs (Intel Xeon).", "PBEsol bands of a film, in VASP (5 atoms): 311 s on 16 vCPUs (Intel Xeon).", "PBEsol single point of a bulk crystal, in VASP (1 atoms): 59 s on 16 vCPUs (AMD EPYC).", "RPBE bands of a film, in VASP (5 atoms): 308 s on 16 vCPUs (Intel Xeon).", "RPBE single point of a bulk crystal, in VASP (1 atoms): 100 s on 16 vCPUs (Intel Xeon)."]}